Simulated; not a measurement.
{"material": "perovskite SrTiO₃ with 1 La for Sr and 1 Sc for Ti in 8 formula units, with its cations in a quasi-random order, stress-free", "wanted": "its permittivity, soft modes and gap, as a capacitor's dielectric", "series": ["perovskite SrTiO₃ with 1 La for Sr and 1 M for Ti in 8 formula units, with its cations in a quasi-random order, stress-free: M changes", "perovskite SrTiO₃ with 1 La for Sr in 8 formula units, made neutral, with its cations in a quasi-random order, stress-free: what makes it neutral changes", "perovskite SrTiO₃ with n times 1 La for Sr and 1 Sc for Ti, with its cations in a quasi-random order, stress-free: the share changes", "perovskite SrTiO₃ with 1 M for Sr and 1 Sc for Ti in 8 formula units, with its cations in a quasi-random order, stress-free: M changes", "perovskite ATiO₃ with 1 La for A and 1 Sc for Ti in 8 formula units, with its cations in a quasi-random order, stress-free: A changes"], "method": "Plane-wave PAW DFT in VASP 6.6.1 (a patched build, r10), at 0 K and without spin, in a neutral periodic cell, Sr₇LaTi₇ScO₂₄. It has a cutoff of 600 eV, mostly the GW potentials, a correction for Pulay stress, and 8 k-points, moved a quarter of a step off Γ. Its cations' order is the one in that cell whose pair correlations are nearest to a random alloy's. The learned potential PET-MAD searched for distortions from 34 shaken starts, and PBEsol relaxed its lowest 3 minima and went on from the lowest. Each functional relaxed the atoms and the lattice itself, and went on downhill wherever a vibration at Γ was unstable, alone or with a strain, whose stiffness was taken from the learned potential. So only distortions with this cell's period were tried. Force constants are by central differences: along all 117 directions in PBEsol, and along the soft and polar ones (22 in r²SCAN+rVV10 and 20 in the LDA) in the others, with PBEsol's between the rest. Optical permittivities and Born charges are by perturbation theory, which VASP doesn't have for meta-GGAs. So each permittivity that is labelled r²SCAN+rVV10 has that functional's structure and forces, but PBEsol's optical part and Born charges on that structure. For fields of 1 MV/cm, the atoms are relaxed at fixed strain under the field's forces on their zero-field Born charges, with the symmetry that the field leaves. Gaps are on a finer mesh through Γ. A hybrid's is for the r²SCAN+rVV10 structure, as PBEsol's gap there plus the hybrid's change from it on a coarse mesh. The dielectric-dependent hybrid is PBE0 with its share of exact exchange set to 1 over PBEsol's mean optical permittivity there.", "definitions": "Permittivities are relative and at fixed strain, for one domain with classical ions at 0 K, and have no part from moving walls, hopping defects or carriers. a, b and c are the conventional axes of the ideal perovskite structure, as this cell deforms them. Where it shears them, values along a, b and c are along the three perpendicular directions that lie nearest to them. A mean is a third of the trace. A numerical range is for every force constant being 0.1 eV/Å² stiffer or softer, and a permittivity is given as over a value where a direction that carries a dipole is too flat to resolve. The permittivity between two fields is the change in electric displacement over the change in field, each applied to the relaxed cell. An axis's soft mode is the lowest transverse vibration that gives at least a tenth of the ions' permittivity along it, or else the one that gives most. Where several give about a tenth, a slight change in the forces can change which that is. A negative frequency is an imaginary one. A polar distortion is one that allows a polarisation which the ions on their ideal sites wouldn't, and may be only a dopant's off-centring. Shifts are from the nearest ideal sites, less the anions' mean shift. Their polarisation has no part from the electrons, and includes that of the atoms that move around a dopant or vacancy, which isn't ferroelectricity. Space groups hold within 0.012 Å, and coordinations are Hoppe's effective ones. A cell's framework is the bonds of the cations on Ti's sites, up to 1.3 times each one's mean length. The cell counts as its phase while it keeps most of the ideal framework's bonds, gains few others, and keeps roughly its shape, so it may be tilted, distorted, or rebuilt around a dopant.", "known_errors": ["Against measurements, where the first method is judged by marks that were set beforehand. In these checks alone, a cell with any polar distortion counts as having a 1/ε of 0, since none of the measured crystals is ferroelectric.", "1/ε of titanates and KTaO₃ at room temperature, in r²SCAN+rVV10, PBEsol and the LDA: 5 values are off by a mean 46%, 61% and 32%, or with signs −43%, −61% and −12% (mark 20%). That misses. Scored again afterwards, with each polar cell's own permittivity: 5 values are off by a mean 36%, 42% and 32%, or with signs −33%, −41% and −12%.", "1/ε of rutile, titanates and BaZrO₃ under 50 K, in r²SCAN+rVV10, PBEsol and the LDA: 6 values are off by a mean 32%, 49% and 31%, or with signs −27%, −49% and −2.7% (mark 20%). That misses.", "1/ε between undoped oxides or their axes, in r²SCAN+rVV10, PBEsol and the LDA: 20 changes are off by 23%, 24% and 26% of their mean size (mark 50%); the sign is right in 20, 20 and 20 of 20 (mark 80%). That passes. Scored again afterwards, with each polar cell's own permittivity: 20 changes are off by 24%, 26% and 26% of their mean size; the sign is right in 20, 19 and 20 of 20.", "1/ε with doping or alloying, in rutile, perovskites and MgO, where Al in rutile has only a sign, in r²SCAN+rVV10, PBEsol and the LDA: 7 changes are off by 132%, 122% and 136% of their mean size (mark 50%); the sign is right in 8, 5 and 7 of 10 (mark 80%). That misses. Scored again afterwards, with each polar cell's own permittivity: 7 changes are off by 62%, 72% and 63% of their mean size; the sign is right in 8, 6 and 7 of 10.", "Whether a crystal, alloy or strained film is ferroelectric when cold, in r²SCAN+rVV10, PBEsol and the LDA: it's right in 17, 15 and 17 of 19 (mark 80%). That passes.", "SrTiO₃'s permittivity between ±1 MV/cm at room temperature, from a fit that is probably extrapolated, and which of two directions in rutile a field lowers more, in r²SCAN+rVV10, PBEsol and the LDA: 1 value is off by 39%, 54% and 17%, or with signs 39%, 54% and 17% (mark 30%); the sign is right in 1, 1 and 1 of 1 (mark 100%). That misses.", "Undoped oxides' soft modes at room temperature, in r²SCAN+rVV10, PBEsol and the LDA: 11 values are off by a mean 17%, 27% and 15%, or with signs −14%, −27% and −9% (mark 15%). That misses.", "Undoped oxides' lattice constants at room temperature, in r²SCAN+rVV10, PBEsol and the LDA: 12 values are off by a mean 0.2%, 0.3% and 1.2%, or with signs −0.2%, −0.3% and −1.2% (mark 0.5%). That passes.", "Undoped oxides' optical permittivity, which for the first method is PBEsol's on its structure, in r²SCAN+rVV10, PBEsol and the LDA: 7 values are off by a mean 15%, 16% and 15%, or with signs 15%, 16% and 15% (mark 10%). That misses.", "Undoped oxides' gaps, mostly optical ones, in HSE06, the dielectric-dependent hybrid, r²SCAN+rVV10, PBEsol and the LDA: 18 values are off by a mean 8%, 6%, 29%, 42% and 40%, or with signs −2.6%, 3.0%, −29%, −42% and −40% (mark 10%); 11 changes are off by 38%, 20%, 38%, 48% and 43% of their mean size (mark 50%); the sign is right in 10, 11, 10, 9 and 10 of 11 (mark 80%). That passes.", "Undoped SrTiO₃ is slightly ferroelectric here in r²SCAN+rVV10 and PBEsol, but not in the LDA, so a change that undoes this can raise its permittivity. The real crystal isn't polar even when cold, because of its ions' quantum motion, which is left out here.", "A ferroelectric cell's permittivity is that of one frozen domain. So a dopant or strain that makes it more polar can lower it here, and yet raise it at room temperature, by bringing the Curie point nearer. No such permittivity has a check against measurements.", "A finer k-mesh moved a soft mode's force constant by up to 0.1 eV/Å² in rutile, anatase and SrTiO₃, which is about 3% of a permittivity of 100, and 30% of one of 1,000. Equivalent axes can differ by as much. Four cases were repeated whole on finer meshes, which moved their gaps by under 1%.", "In the first 63 repeats in Quantum ESPRESSO, with other potentials, PBEsol's 1/ε differed by a median 3%. Soft crystals differed more: KTaO₃'s permittivity was about 330 here and 2,500 there, and BaO's 109 and 75.", "A doped cell is one arrangement, and not an average over them. So the arrangement, and the cell's shape, can decide the sign of a change, and of a trend with the share.", "The learned potential slightly favours polar forms. Of the first 135 cells that were searched again from another seed, two ended lower, by 1 and 4 meV per formula unit. "], "doubts": ["Some of these results are doubtful; see the notes after them."], "static_permittivity_along_a_b_c": {"r²SCAN+rVV10": [129, 129, 129], "PBEsol": [106, 106, 106], "LDA": [143, 143, 143]}, "mean_static_permittivity": {"r²SCAN+rVV10": 129, "PBEsol": 106, "LDA": 143}, "principal_static_permittivities": {"r²SCAN+rVV10": [107, 140, 140], "PBEsol": [87.3, 115, 115], "LDA": [142, 142, 144]}, "optical_permittivity_along_a_b_c": {"PBEsol on the r²SCAN+rVV10 structure": [5.9, 5.9, 5.9], "PBEsol": [5.84, 5.84, 5.84], "LDA": [5.98, 5.98, 5.98]}, "along c (the most polarisable axis in PBEsol)": {"static_permittivity's_numerical_range": {"r²SCAN+rVV10": [118, "no upper bound"], "PBEsol": [96.3, "no upper bound"], "LDA": [127, "no upper bound"]}, "permittivity_between_fields_of_±1_MV_per_cm": {"r²SCAN+rVV10": 215, "PBEsol": 228, "LDA": 189}, "polarisation_gained_in_each_field_uC_per_cm2": {"r²SCAN+rVV10": [30.49, 7.45], "PBEsol": [33.54, 6.63], "LDA": [25.18, 8.06]}, "energy_stored_in_each_field_J_per_cm3": {"r²SCAN+rVV10": [7.03, 3.31], "PBEsol": [13.82, 3.02], "LDA": [10.33, 3.54]}}, "soft_mode_along_a_b_c_per_cm": {"r²SCAN+rVV10": [126, 126, 126], "PBEsol": [138, 138, 138], "LDA": [132, 132, 132]}, "its_share_of_the_ions'_permittivity": {"r²SCAN+rVV10": [0.12, 0.12, 0.12], "PBEsol": [0.31, 0.31, 0.31], "LDA": [0.3, 0.3, 0.3]}, "the_cell's_lowest_and_highest_optical_vibration_per_cm": {"PBEsol": [35, 806]}, "gap_eV": {"r²SCAN+rVV10": 2.58, "PBEsol": 2.26, "LDA": 2.14, "HSE06": 3.72, "dielectric-dependent hybrid": 3.72}, "dielectric-dependent_hybrid's_share_of_exact_exchange": 0.169, "space_group": {"r²SCAN+rVV10": "R3, whose arrangement is itself polar", "PBEsol": "R3, whose arrangement is itself polar", "LDA": "R3, whose arrangement is itself polar"}, "a_b_c_A": {"r²SCAN+rVV10": [3.919, 3.919, 3.919], "PBEsol": [3.912, 3.912, 3.912], "LDA": [3.874, 3.874, 3.874]}, "angles_deg": {"r²SCAN+rVV10": [90.1, 89.9, 89.9], "PBEsol": [90.1, 89.9, 89.9], "LDA": [90.2, 89.8, 89.8]}, "volume_per_formula_unit_A3": {"r²SCAN+rVV10": 60.17, "PBEsol": 59.89, "LDA": 58.15}, "mean_polar_shift_of_Ti_along_a_b_c_A": {"r²SCAN+rVV10": [0.051, -0.051, -0.051], "PBEsol": [0.062, -0.062, -0.062], "LDA": [0.041, -0.041, -0.041]}, "polarisation_of_the_ions'_shifts_by_formal_charges_uC_per_cm2": {"r²SCAN+rVV10": 13.2, "PBEsol": 16.6, "LDA": 11.4}, "mean_angle_at_the_anions_that_join_octahedra_deg": {"r²SCAN+rVV10": 167.7, "PBEsol": 166.1, "LDA": 166.3}, "what_explains_them_in_r²SCAN+rVV10": {"by_element": {"Sr": {"mean_bond_A": 2.731, "shortest_bond_A": 2.541, "coordination": 10.8, "largest_shift_A": 0.08, "mean_PBEsol_born_charge_along_a_b_c_e": [2.56, 2.56, 2.56]}, "La": {"mean_bond_A": 2.66, "shortest_bond_A": 2.529, "coordination": 10.4, "largest_shift_A": 0.13, "mean_PBEsol_born_charge_along_a_b_c_e": [4.19, 4.19, 4.19]}, "Ti": {"mean_bond_A": 1.948, "shortest_bond_A": 1.886, "coordination": 5.8, "largest_shift_A": 0.1, "mean_PBEsol_born_charge_along_a_b_c_e": [6.66, 6.66, 6.66]}, "Sc": {"mean_bond_A": 2.056, "shortest_bond_A": 2.041, "coordination": 6.0, "largest_shift_A": 0.05, "mean_PBEsol_born_charge_along_a_b_c_e": [4.98, 4.98, 4.98]}, "O": {"largest_shift_A": 0.28, "mean_PBEsol_born_charge_along_a_b_c_e": [-3.07, -3.07, -3.07]}}, "framework's_bonds": {"ideal": 48, "lost": 0, "new": 0}, "valence_edge": {"over_the_mean_potential_at_the_oxygen_cores_eV": 122.06, "elements'_shares": {"O": 0.96}}, "conduction_edge": {"over_the_mean_potential_at_the_oxygen_cores_eV": 124.64, "elements'_shares": {"Ti": 0.92, "O": 0.05}}}, "changes": {"from": "perovskite SrTiO₃, stress-free", "1000 over the mean static permittivity": {"r²SCAN+rVV10": 6.2, "PBEsol": 6.4, "LDA": 5.5, "methods_agree_on_the_sign": "yes"}, "the permittivity between fields of ±1 MV/cm along the most polarisable axis": {"r²SCAN+rVV10": -24.0, "PBEsol": -39.0, "LDA": -6.0, "methods_agree_on_the_sign": "yes"}, "the gap, in eV": {"r²SCAN+rVV10": 0.2, "PBEsol": 0.14, "LDA": 0.16, "HSE06": 0.23, "dielectric-dependent hybrid": 0.3, "methods_agree_on_the_sign": "yes"}}, "r²SCAN+rVV10_structure": {"cell_A": [[7.837, 0.005, 0.005], [0.005, 7.837, -0.005], [0.005, -0.005, 7.837]], "fractional_positions": {"Sr": "0.0020 0.9971 0.9944; 0.0002 0.4959 0.9967; 0.0029 0.4944 0.4980; 0.5033 0.9998 0.9959; 0.5056 0.9980 0.4971; 0.5015 0.4985 0.9985; 0.5041 0.4967 0.4998", "La": "0.0069 0.9931 0.4931", "Ti": "0.2571 0.2507 0.2445; 0.2552 0.2442 0.7477; 0.2555 0.7429 0.7507; 0.7558 0.2477 0.2448; 0.7538 0.2462 0.7462; 0.7493 0.7445 0.2429; 0.7523 0.7448 0.7442", "Sc": "0.2512 0.7488 0.2488", "O": "0.2587 0.2723 0.0006; 0.9950 0.2731 0.2427; 0.2172 0.0107 0.2364; 0.2316 0.2241 0.5040; 0.9973 0.2394 0.7603; 0.2573 0.0050 0.7731; 0.2228 0.7314 0.9905; 0.9893 0.7364 0.2828; 0.2686 0.4905 0.2772; 0.2636 0.7828 0.5107; 0.9960 0.7684 0.7241; 0.2387 0.5011 0.7278; 0.7376 0.2398 0.0016; 0.4989 0.2278 0.2613; 0.7759 0.0040 0.2684; 0.7606 0.2603 0.5027; 0.4984 0.2624 0.7398; 0.7397 0.0027 0.7394; 0.7722 0.7613 0.0011; 0.5095 0.7772 0.2314; 0.7277 0.5006 0.2413; 0.7269 0.7427 0.5050; 0.4994 0.7413 0.7723; 0.7602 0.5016 0.7624"}}, "notes_on_the_results": {"doubts": ["In r²SCAN+rVV10, PBEsol and the LDA a vibration that carries a dipole is so soft that the static permittivity along c (the most polarisable axis in PBEsol) is uncertain by more than 20%.", "In r²SCAN+rVV10, PBEsol and the LDA a field of 1 MV/cm seems to switch the cell to another polarisation or form, which may even lie slightly lower, so the permittivity between the fields includes that jump, and may not be reversible.", "In r²SCAN+rVV10, PBEsol and the LDA the cell is polar, so its permittivity may be a frozen ferroelectric's, and far from that at room temperature.", "In the LDA a vibration is so flat that the space group, and the directions of any tilts or polarisation, aren't settled."]}, "run_times": ["a search with the learned potential PET-MAD, 3 runs (20 to 40 atoms): 70 to 315 s each on 16 vCPUs (AMD EPYC).", "PBEsol relaxation in VASP, 4 runs (40 atoms): 311 to 597 s each on 32 vCPUs (AMD EPYC, Intel Xeon).", "PBEsol forces on displaced atoms in VASP, 5 runs (40 atoms): 1,847 to 2,462 s each on 32 vCPUs (AMD EPYC, Intel Xeon).", "r²SCAN+rVV10 relaxation in VASP (40 atoms): 952 s on 32 vCPUs (AMD EPYC).", "PBEsol permittivity and Born charges by perturbation theory in VASP, 2 runs (40 atoms): 2,196 to 2,205 s each on 32 vCPUs (AMD EPYC).", "r²SCAN+rVV10 forces on displaced atoms in VASP, 5 runs (40 atoms): 717 to 1,292 s each on 32 vCPUs (AMD EPYC).", "r²SCAN+rVV10 relaxation under constant forces in VASP, 10 runs (40 atoms): 1,020 to 1,975 s each on 32 vCPUs (AMD EPYC, Intel Xeon).", "r²SCAN+rVV10 levels on a fine mesh in VASP (40 atoms): 1,042 s on 32 vCPUs (AMD EPYC).", "PBEsol relaxation under constant forces in VASP, 4 runs (40 atoms): 253 to 1,302 s each on 32 vCPUs (AMD EPYC, Intel Xeon).", "PBEsol levels on a fine mesh in VASP, 2 runs (40 atoms): 640 to 699 s each on 32 vCPUs (AMD EPYC, Intel Xeon).", "LDA relaxation in VASP (40 atoms): 761 s on 32 vCPUs (AMD EPYC).", "LDA forces on displaced atoms in VASP, 2 runs (40 atoms): 273 to 1,456 s each on 32 vCPUs (AMD EPYC).", "LDA permittivity and Born charges by perturbation theory in VASP (40 atoms): 2,295 s on 32 vCPUs (Intel Xeon).", "LDA relaxation under constant forces in VASP, 2 runs (40 atoms): 716 to 1,115 s each on 32 vCPUs (AMD EPYC).", "LDA levels on a fine mesh in VASP (40 atoms): 755 s on 32 vCPUs (AMD EPYC).", "HSE06 single point in VASP, 3 runs (20 to 40 atoms): 371 to 1,511 s each on 32 vCPUs (AMD EPYC).", "dielectric-dependent hybrid single point in VASP (40 atoms): 1,274 s on 32 vCPUs (AMD EPYC).", "PBEsol relaxation in VASP, 4 runs (20 atoms): 125 to 726 s each on 16 vCPUs (AMD EPYC).", "PBEsol forces on displaced atoms in VASP, 4 runs (20 atoms): 819 to 1,289 s each on 16 vCPUs (AMD EPYC).", "r²SCAN+rVV10 relaxation in VASP, 3 runs (20 atoms): 293 to 1,237 s each on 16 vCPUs (AMD EPYC, Intel Xeon).", "PBEsol permittivity and Born charges by perturbation theory in VASP, 2 runs (20 atoms): 1,308 to 2,696 s each on 16 vCPUs (AMD EPYC).", "r²SCAN+rVV10 forces on displaced atoms in VASP, 5 runs (20 atoms): 593 to 1,093 s each on 16 vCPUs (AMD EPYC, Intel Xeon).", "LDA relaxation in VASP, 2 runs (20 atoms): 294 to 856 s each on 16 vCPUs (AMD EPYC).", "LDA forces on displaced atoms in VASP, 3 runs (20 atoms): 135 to 513 s each on 16 vCPUs (AMD EPYC).", "PBEsol levels on a fine mesh in VASP, 2 runs (20 atoms): 169 to 176 s each on 16 vCPUs (AMD EPYC)."]}